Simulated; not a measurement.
{"formula": "RhSe2", "space_group": "Pnnm", "property": "orbital make-up of the electronic states", "method": {"name": "r²SCAN, with Löwdin's projections of the states", "program": "our DFT code", "known_error": "In our tests on 61 crystals, our DFT code and VASP agreed within 0.05 eV on a centre and 1 point on a share nine times in ten, but another choice of orbitals often changes a share by 10 to 60% of itself, and typically moves a centre by 0.1 eV, or by 0.3 for an early metal's d and 0.7 for a metal's p."}, "notes": ["Our DFT code projects the states on free atoms' orbitals, made orthogonal by Löwdin's method, and our own script averages over energy, so counts and shares are approximate.", "A shell's centre is the mean energy of the middle 80% of its filled states, over all its element's atoms, and its marks are the means around their 10% and 90% points. Its count includes its share of the bonds, so a formally empty shell has one too.", "Energies are from the Fermi level, and states are counted down to −12 eV, or −17 for Se 4p. A shell may have gaps between its marks, so its centre is a mean and needn't be a level. Weight in a distant band can pull a mark far out, and the centre too.", "Densities of states are of both spins, and are converged to about 5%, except beside narrow peaks and in dips. Those at the Fermi level are averaged over about 0.1 eV, so beside a steep edge they take in its tail.", "The rest of the states lies in shells that aren't named, such as most elements' outer s, or in no orbital, as between the atoms. Most metals' empty p shells aren't projected on, so their neighbours' counts and shares take in part of that weight.", "These states are calculated without spin–orbit coupling, which would split Se 4p."], "caution": "The crystal's structure or ground state is in some doubt; see the notes after the results.", "structure": {"cell": {"a": 5.047, "b": 6.004, "c": 3.818}, "sites": [["Rh", "2a", 0, 0, 0], ["Se", "4g", 0.2131, 0.3746, 0]], "relaxed_in": "r²SCAN", "starting_structure": "a guess, made by putting other elements into another crystal's structure, and relaxing or resizing it with learned potentials"}, "values": {"filled_shells": {"Rh 4d": {"electrons_per_atom": 8.0, "centre_eV": -3.34, "lower_mark_eV": -5.9, "upper_mark_eV": -1.6}, "Se 4p": {"electrons_per_atom": 4.2, "centre_eV": -4.73, "lower_mark_eV": -6.9, "upper_mark_eV": -1.9}}, "states_at_the_fermi_level_per_eV_per_atom": 0.79, "mean_states_per_eV_per_atom_in_ranges_from_the_fermi_level": {"−1.5 to 0 eV": 0.23, "−0.3 to 0 eV": 0.68, "0 to 0.3 eV": 0.74, "0 to 1.5 eV": 0.69}, "shares_at_the_fermi_level_percent": {"Se 4p": 47, "Rh 4d": 41, "the rest": 11}, "states_at_the_fermi_level_per_eV_per_atom_of_its_element": {"Rh 4d": 0.98, "Se 4p": 0.56}}, "ground_state": {"method": "r²SCAN", "program": "our DFT code", "energy_above_hull_meV_per_atom": 66, "magnetic_order": "none"}, "notes_on_the_results": {"notes": ["Within 1.5 eV of the Fermi level the density of states, per eV and atom and averaged over about 0.1 eV, is highest (0.87) at +0.60 eV. Unaveraged, it is under 0.002, as in a gap or a very light band, from about −1.22 to −1.02 eV.", "The remaining notes are on the crystal's structure and ground state.", "The crystal lies 66 meV per atom above another structure of this formula, one from the Materials Project in space group Pnma."]}, "run_times": {"this_property": ["Our DFT code, r²SCAN single point with density of states (6 atoms, 378 k-points, 2,431-point k-mesh for the density of states): 22 s on 16 vCPUs (Intel Xeon)."]}}